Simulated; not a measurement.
{"step": "(CH3)3CNH* → (CH3)3CN* + H*", "face": "Mo₃Si(110)", "about": "Part of a network of reactions for the thermal atomic layer deposition of Mo3Si on itself. The slab was cut from the crystal at rev-vdW-DF2's lattice (a = 4.891 Å), and is 6.7 Å thick, with its lowest 44% of atoms held and Si outermost. In rev-vdW-DF2 it had the lowest surface energy of 15 endings of 5 low-index faces that aren't polar, each in its smallest cell, at chemical potentials midway between those of the film's equilibria with its two neighbouring solids. In rev-vdW-DF2's tests of this slab with Cl, CO and an adatom, a finer k-mesh than the energies' moved an energy of adsorption by up to 0.008 eV (0.5%), a wider cell (where the site was the same) by 0.005 eV (0.3%), and more held layers by 0.05 eV (3.1%), where the percentages are of those energies' mean size.", "method": "Plane-wave PAW DFT in our DFT code. rev-vdW-DF2 made the structures and vibrations, from starts that learned potentials proposed, and r²SCAN+rVV10, optB88-vdW and RPBE are single points on those structures. optB88-vdW is close kin to rev-vdW-DF2, so their agreement shows little, and RPBE has no dispersion, so it binds large fragments too weakly. A star marks what is adsorbed. Each fragment is alone in its cell on a clean face, where a film that grows is crowded and rough. Energies are electronic, with no zero-point energy unless they say so. The slab is Mo48Si24, with its lowest 32 atoms held, in a cell of 1.35 nm² by 25 Å, with a dipole correction. Its k-mesh is 2×2 shifted for structures and 3×3 shifted for energies, which are extrapolated from a Gaussian smearing of 0.2 eV. Each energy had a search for lower electronic states. rev-vdW-DF2's also tested for a magnet, and the other methods have spin only where it found one. Wavenumbers are with the slab held still, so by the reduced mass the stretch of a bond to one of its atoms is too low, by up to about half where that atom is much the lighter. Reactants and products are each at their lowest found, and apart, from runs that aren't among those timed here. Atoms count as bonded within 1.22 times the sum of their covalent radii plus 0.1 Å, and hollows of different stacking aren't told apart.", "search": "The learned potential PET-MAD began 18 scans and 40 guesses with the bonds half made, and refined the lowest, which it also tried at 24 other places. Another learned potential climbed from 32 copies of the lowest tops. DFT tried 3 of the lowest paths, and a lower one may exist. Moves between sites and conformers are taken to be faster than the step. One calculator jumped between all these structures, which is the likely cause of any warning on its trajectory's energy.", "known_errors": ["Against 15 barriers of small molecules on Ru, Rh, Ir and NiAl, derived from measurements (three are those of functionals that match molecular beams, one of them RPBE), the mean absolute error was 0.41 eV (46% of the mean size) in rev-vdW-DF2, 0.50 (55%) in r²SCAN+rVV10, 0.35 (39%) in optB88-vdW and 0.16 (18%) in RPBE. On average rev-vdW-DF2 put the 7 from the gas 0.56 eV (77%) too low, the 5 splittings on the surface 0.29 eV (31%) too low and the 3 recombinations 0.28 eV (22%) too high. In rev-vdW-DF2, 29 differences between them of over 0.2 eV (0.87 on average) were 58% off, and 86% had the right sign. So rev-vdW-DF2 missed our pass mark (0.2 eV and 25%, with differences under 50% off and 85% right in sign). RPBE met it. Trends between faces are barely tested. No measured case had a halogen, a precursor or a large ligand, or was on Mo or a silicide.", "A random 162 steps were searched again on PET-MAD alone, about three times as hard and from another seed. In rev-vdW-DF2 its top was over 0.1 eV lower (about 14% of a typical barrier) in 24, and that much higher in 11. Only 10 of the lower ones were converged saddles that lead to the products, and those were at most 0.5 eV lower.", "As a test of the program alone, VASP made r²SCAN+rVV10 single points on the same structures for 1099 steps of smaller fragments without spin. Its barriers differed from our DFT code's by a mean 0.004 eV (0.6% of their mean size), and by at most 0.03."], "outcome": "The top is a saddle that was converged on DFT's forces, with a negative curvature along its mode. DFT relaxations from its two sides gave the structures before and after it. Those could stop at 0.05 eV/Å, so either may be a shelf and no true minimum.", "top_above_the_reactants_eV": {"rev-vdW-DF2": 1.19, "r²SCAN+rVV10": 1.26, "optB88-vdW": 1.23, "RPBE": 1.36, "range": "0.17 eV, 13% of their mean size (0.07 eV without RPBE)"}, "reaction_energy_eV": {"rev-vdW-DF2": 0.19, "r²SCAN+rVV10": 0.26, "optB88-vdW": 0.22, "RPBE": 0.43, "range": "0.24 eV, 87% of their mean size (0.07 eV without RPBE)", "signs": "agree"}, "rates": {"about": "By transition-state theory, at kT/h over the highest in free energy of the top and the two sides, with no tunnelling, diffusion or count of equivalent paths. Where two fragments meet, a constant is per site, and is to be multiplied by both coverages. The adsorbate's atoms vibrate harmonically on a rigid slab, with imaginary modes and those under 50 cm⁻¹ raised to that, which understates the entropy of what is loosely bound.", "°C": [200, 300, 400], "forward": {"rev-vdW-DF2_zero_point_change_to_the_top_eV": -0.2, "rev-vdW-DF2_prefactor_over_the_top_at_300_°C_per_s": "8.1e+12", "log10_rate_constant_per_s": {"rev-vdW-DF2": [2.4, 4.3, 5.6], "r²SCAN+rVV10": [1.6, 3.6, 5.1], "optB88-vdW": [1.9, 3.9, 5.3], "RPBE": [0.5, 2.8, 4.3], "range": [1.9, 1.5, 1.3], "range_without_RPBE": [0.8, 0.7, 0.5]}}, "backward": {"rev-vdW-DF2_zero_point_change_to_the_top_eV": -0.07, "rev-vdW-DF2_prefactor_over_the_top_at_300_°C_per_s": "1.7e+13", "log10_rate_constant_per_s": {"rev-vdW-DF2": [3.2, 5.0, 6.3], "r²SCAN+rVV10": [3.2, 5.0, 6.3], "optB88-vdW": [3.2, 5.0, 6.3], "RPBE": [4.0, 5.7, 6.9], "range": [0.8, 0.7, 0.6], "range_without_RPBE": [0.0, 0.0, 0.0]}}}, "in_rev-vdW-DF2": {"apart": {"(CH3)3CNH*": "N to 1 Mo and 1 Si", "(CH3)3CN*": "N to 2 Mo and 1 Si", "H*": "H to 3 Mo"}, "along_the_path": {"before": {"eV_against_the_top_on_the_structures_mesh": -1.01, "parting_N14–H15_Å": 1.03, "bonded": "N to 1 Mo and 1 Si"}, "top": {"eV_against_the_top_on_the_structures_mesh": 0.0, "parting_N14–H15_Å": 1.39, "bonded": "N to 2 Mo and 1 Si; H to 1 Mo and 1 Si"}, "after": {"eV_against_the_top_on_the_structures_mesh": -0.86, "parting_N14–H15_Å": 2.52, "bonded": "N to 2 Mo and 1 Si; H to 1 Mo and 1 Si"}}, "at_the_top": {"bonds_to_the_slab_Å": {"N14–Si(s)": [1.81], "N14–Mo(s)": [2.23, 2.51], "H15–Si(s)": [1.9], "H15–Mo(s)": [1.93]}, "own_bonds_Å": {"C1–C5": 1.53, "C5–C6": 1.53, "C5–C10": 1.53, "C5–N14": 1.51}, "bader_charge_e": -1.05, "bader_charges_e": {"C1": 0.01, "C5": 0.32, "C6": 0.01, "C10": 0.02, "N14": -1.41}, "work_function_eV": {"clean": 4.7, "with_it": 4.18}, "d_band_centre_of_the_bonded_atoms_when_clean_eV": -0.28, "largest_move_of_a_slab_atom_Å": 0.12, "wavenumbers_cm-1": "1274i 51 63 82 176 204 241 256 290 296 360 374 470 514 552 662 765 869 904 906 933 1009 1012 1153 1202 1209 1345 1347 1368 1376 1417 1419 1423 1441 1444 1453 2925 2931 2938 2993 2997 3007 3007 3012 3018", "structure_Å": "C1 0.00 0.00 2.80; H2 -0.59 0.79 2.32; H3 0.04 0.21 3.88; H4 1.03 0.04 2.40; C5 -0.64 -1.37 2.56; C6 -2.04 -1.41 3.18; H7 -2.51 -2.39 3.05; H8 -2.69 -0.65 2.71; H9 -1.97 -1.20 4.25; C10 0.23 -2.48 3.16; H11 -0.20 -3.47 2.95; H12 0.31 -2.36 4.25; H13 1.25 -2.46 2.73; N14 -0.73 -1.58 1.07; H15 -1.76 -2.50 0.94; Mo(s) -0.97 -3.52 -0.50; Mo(s) -1.72 -0.48 -0.59; Si(s) 0.71 -1.39 -0.02; Si(s) -3.40 -2.73 0.00"}}, "run_times": ["a search for a fragment's poses with the learned potential PET-MAD (87 atoms): 468 s on 16 vCPUs (AMD EPYC).", "a search for a step's saddles with the learned potential PET-MAD (87 atoms): 1,061 s on 16 vCPUs (AMD EPYC).", "rev-vdW-DF2 search for a saddle and its ends in our DFT code, with the learned potential PET-MAD choosing the steps (87 atoms): 941 s on 16 vCPUs (AMD EPYC).", "rev-vdW-DF2 relaxation of a slab in our DFT code (72 atoms): 31 s on 16 vCPUs (AMD EPYC).", "rev-vdW-DF2 single point on a slab in our DFT code, with a search for lower electronic states, 3 runs (72 to 87 atoms): 15 to 459 s each on 16 vCPUs (AMD EPYC).", "r²SCAN+rVV10 single point on a slab in our DFT code, with a search for lower electronic states, 2 runs (72 to 87 atoms): 108 to 163 s each on 16 vCPUs (AMD EPYC).", "optB88-vdW single point on a slab in our DFT code, with a search for lower electronic states, 2 runs (72 to 87 atoms): 43 to 64 s each on 16 vCPUs (AMD EPYC).", "RPBE single point on a slab in our DFT code, with a search for lower electronic states, 2 runs (72 to 87 atoms): 35 to 160 s each on 16 vCPUs (AMD EPYC, Intel Xeon).", "searches for saddles and their ends with a learned potential, and not DFT (87 atoms): 15 s on one shared H100.", "rev-vdW-DF2 force constants of an adsorbate by finite differences in our DFT code, 3 runs (87 atoms): 450 to 544 s each on 16 vCPUs (AMD EPYC)."]}